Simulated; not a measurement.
{"material": "amorphous SiO₂/largely crystalline HfO₂ with an oxide layer of 50% Hg and 50% Zr", "family": "dipole layers between amorphous silica and largely crystalline hafnia", "design": {"dopant": "Zr", "codopant": "Hg", "share": 50}, "added_cations_1e14_per_cm2": {"Hg": 3.63, "Zr": 3.63}, "method": "Learned potentials made this structure. NEP89 quenched the two films, and PET-MAD relaxed them, and then, with every mass set to 25 u, melted the middle of the stack at 5000 K, held it at 3200 K for 4.5 ps, cooled it to 1400 K in 9 ps and then to 100 K, and relaxed it. r²SCAN at 500 eV (PAW, Γ point, dipole correction) then relaxed it for up to 12 steps, towards 0.12 eV/Å. Atoms tagged 0 stayed where the potentials put them, and those tagged 2 moved as one body. The undoped stacks' and crystalline oxides' values were calculated beforehand in the DFT code, with the same PAW files. A threshold shift is the vacuum step of a blank, which is the same stack with a layer of HfO₂, less this stack's.", "check_against_measurements": "This method missed its check: for six elements, differences between mean shifts were 0.32 V off, where 0.25 was allowed and predicting no change gives 0.44. That supports a large change's direction, and not its size. The other quantities are unchecked. No measured shift was compared for Hg. No measured shift was compared for Zr.", "limits": "There is no silicon channel, gate metal or fixed charge, and the layer was put at the interface by hand. The potentials have no explicit long-range electrostatics. PET-MAD's energies favour large dipoles more than r²SCAN's do, so it probably exaggerates differences between layers. The slab's free faces can set its gap. The melt's height is fixed by an assumed volume for each oxide, which the added thickness mostly repeats.", "note": "This is one small glass. Its step scatters from glass to glass by 0.6 to 1.2 V, depending on the layer, so only the mean of many is a prediction. A state's shares are as the DFT code divides it among the atoms, and another division would give other shares.", "zero_of_the_shifts": "The blank only adds HfO₂ to HfO₂, which should shift nothing, yet its vacuum step lies 0.26 ± 0.05 V from that of the stack with no layer, for an unknown cause. So the zero of these shifts is unsure by about that much, and those from the blank were mostly more negative than the measured ones.", "left_out_of_the_mean_because": "the gap was under 0.2 eV", "r2SCAN": {"vacuum_step_hafnia_less_silica_eV": -1.497, "slab_gap_eV": 0.011, "highest_filled_state_shares": {"O": 0.79, "Si": 0.01, "Hf": 0.02, "Hg": 0.17, "Zr": 0.01}, "lowest_empty_state_shares": {"O": 0.94, "Si": 0.0, "Hf": 0.03, "Hg": 0.01, "Zr": 0.01}, "threshold_shift_V": -0.193, "largest_force_left_eV_per_angstrom": 0.096, "dopants": {"Hg": {"effective_coordination_number": 1.66, "oxygen_bond_angstrom": 2.072, "share_of_its_oxygens_on_Si": 0.5, "share_of_its_oxygens_on_Hf": 0.5}, "Zr": {"effective_coordination_number": 4.69, "oxygen_bond_angstrom": 2.03, "share_of_its_oxygens_on_Si": 0.32, "share_of_its_oxygens_on_Hf": 0.63}}, "Si_O_Si_bridges": 43, "oxygens_on_one_Si": 10, "O_O_bonds": 0}, "structure_from_the_learned_potentials": {"cell_angstrom": [10.5, 10.5, 29.0], "elements": "O O O O O O O O O Si O O Si Si O Si Si Si O O O O O O O Si O O O O O Si O O O O O O O O O O Si Si Si O Si O O O Si O O O Si Si O O Si Si Si O Si O Si Si O O Si O Si Si O Hf O O O O O O O Hf Hf O O O Hf Hf O Hf O O O Hf Hf O Hf O O O Hf O O O O O O Hf O O O O Hf O O Hf O Hf Hf O O O O Hf O Hf O O O O O Hf O Hf Hf O Hf Hf O Hf O Hf O O Hg O Zr O O O Hg Zr O O Zr O Zr O Hg O O Hg O O", "tags": "10010001001010111010110111011000110111100011001000000010111011111011000022212112122111212112221111111212121121222111112212211211122222122122212211111111111111111111", "positions_angstrom": [[9.766, 4.267, 14.11], [7.977, 2.748, 6.877], [0.426, 9.484, 7.46], [3.81, 8.195, 9.982], [2.584, 2.646, 5.75], [4.185, 0.449, 6.211], [9.515, 9.741, 5.273], [1.47, 5.654, 9.799], [2.039, 4.202, 7.776], [7.746, 1.691, 8.073], [10.378, 1.838, 13.279], [6.371, 1.012, 7.616], [2.691, 1.789, 9.361], [0.568, 9.525, 5.833], [4.441, 5.165, 13.74], [5.425, 5.544, 9.582], [1.058, 5.449, 11.351], [9.56, 9.828, 8.247], [8.009, 0.392, 11.667], [1.297, 8.131, 5.336], [8.551, 6.083, 10.17], [6.335, 9.433, 10.359], [8.597, 4.931, 5.636], [8.332, 8.219, 11.776], [7.694, 2.166, 9.614], [7.238, 9.42, 11.707], [0.085, 3.268, 6.248], [8.204, 5.774, 12.773], [5.065, 5.136, 11.123], [8.351, 9.051, 7.492], [9.152, 0.88, 8.077], [5.559, 10.349, 6.869], [3.512, 0.842, 10.541], [0.031, 6.655, 11.774], [2.138, 6.81, 7.512], [1.355, 2.246, 10.137], [9.736, 9.467, 9.808], [5.907, 1.967, 11.413], [0.274, 4.077, 11.718], [9.245, 4.48, 8.22], [2.243, 1.184, 7.902], [7.773, 6.522, 7.587], [8.883, 6.709, 11.633], [3.946, 4.758, 12.272], [9.147, 3.828, 6.712], [1.614, 5.299, 5.453], [3.768, 6.086, 14.926], [8.038, 7.598, 5.25], [1.598, 0.23, 5.5], [6.657, 4.666, 8.847], [1.607, 3.85, 6.258], [4.051, 5.562, 8.77], [10.165, 6.702, 6.616], [6.602, 9.758, 5.729], [7.507, 1.872, 11.196], [1.216, 6.734, 6.177], [3.738, 3.147, 12.12], [4.624, 5.906, 16.295], [5.301, 8.521, 9.504], [2.69, 1.112, 6.333], [8.418, 5.344, 14.357], [2.5, 5.507, 12.095], [9.824, 3.27, 12.755], [6.017, 7.053, 9.506], [4.387, 2.197, 10.984], [8.066, 5.465, 8.767], [3.958, 2.862, 9.493], [8.392, 2.961, 12.009], [8.619, 6.443, 6.214], [5.19, 9.317, 8.101], [2.451, 5.576, 8.524], [8.099, 9.102, 5.88], [5.581, 4.047, 21.932], [4.112, 7.548, 23.32], [2.816, 2.301, 23.695], [6.86, 7.422, 17.87], [5.258, 9.298, 23.745], [7.038, 2.321, 20.21], [4.483, 7.867, 18.587], [8.111, 4.049, 21.742], [3.817, 7.634, 14.395], [6.698, 5.798, 22.223], [1.447, 2.301, 22.22], [1.594, 2.262, 20.117], [6.709, 5.847, 20.036], [2.203, 9.343, 20.004], [1.449, 9.3, 22.217], [0.121, 5.76, 18.441], [0.01, 2.298, 23.746], [3.288, 0.755, 19.592], [9.803, 0.579, 19.191], [2.817, 9.302, 23.692], [2.815, 5.804, 23.694], [4.112, 0.548, 23.322], [7.956, 3.962, 19.446], [6.77, 4.46, 17.839], [5.463, 5.956, 18.078], [2.224, 5.665, 15.189], [9.487, 9.553, 15.432], [4.135, 2.572, 19.615], [5.641, 9.282, 17.701], [2.862, 7.55, 21.735], [5.054, 0.129, 19.018], [5.256, 5.797, 23.745], [5.108, 2.175, 16.337], [8.066, 5.8, 23.699], [7.976, 2.249, 17.972], [3.399, 1.259, 15.924], [0.331, 4.05, 21.933], [7.16, 9.242, 20.123], [0.332, 7.55, 21.932], [0.01, 9.299, 23.745], [9.362, 7.549, 23.325], [10.478, 2.27, 16.451], [9.915, 3.662, 19.067], [8.34, 8.276, 16.37], [1.557, 5.8, 20.107], [0.364, 2.027, 18.426], [4.11, 4.047, 23.323], [8.112, 0.549, 21.741], [9.422, 7.656, 18.071], [8.068, 2.301, 23.7], [8.113, 7.548, 21.741], [2.822, 3.968, 19.603], [9.172, 5.801, 19.814], [6.699, 2.3, 22.225], [4.188, 9.813, 16.447], [10.069, 5.153, 16.705], [3.994, 5.557, 19.362], [2.861, 0.55, 21.736], [5.584, 0.55, 21.933], [9.364, 0.548, 23.324], [0.333, 0.549, 21.929], [1.447, 5.801, 22.219], [2.822, 7.469, 19.581], [5.258, 2.298, 23.75], [6.7, 9.299, 22.222], [7.853, 0.611, 19.334], [5.586, 7.548, 21.932], [9.362, 4.049, 23.326], [8.067, 9.302, 23.698], [8.02, 7.43, 19.577], [2.859, 4.05, 21.738], [0.009, 5.8, 23.747], [0.219, 0.62, 10.456], [7.312, 4.402, 15.009], [1.09, 4.154, 15.814], [1.603, 7.262, 17.972], [3.935, 0.418, 14.15], [6.234, 9.319, 12.939], [1.695, 9.825, 13.545], [6.934, 2.881, 16.323], [6.455, 8.765, 15.737], [8.618, 6.734, 15.143], [4.978, 9.253, 14.485], [7.94, 1.597, 15.141], [9.759, 1.0, 15.086], [1.442, 0.019, 15.512], [2.606, 8.913, 11.405], [2.343, 2.75, 15.212], [1.709, 4.091, 17.876], [1.453, 8.874, 16.741], [2.3, 1.097, 17.853], [7.577, 9.989, 17.665]]}, "structure_after_r2SCAN": {"cell_angstrom": [10.5, 10.5, 29.0], "elements": "O O O O O O O O O Si O O Si Si O Si Si Si O O O O O O O Si O O O O O Si O O O O O O O O O O Si Si Si O Si O O O Si O O O Si Si O O Si Si Si O Si O Si Si O O Si O Si Si O Hf O O O O O O O Hf Hf O O O Hf Hf O Hf O O O Hf Hf O Hf O O O Hf O O O O O O Hf O O O O Hf O O Hf O Hf Hf O O O O Hf O Hf O O O O O Hf O Hf Hf O Hf Hf O Hf O Hf O O Hg O Zr O O O Hg Zr O O Zr O Zr O Hg O O Hg O O", "tags": "10010001001010111010110111011000110111100011001000000010111011111011000022212112122111212112221111111212121121222111112212211211122222122122212211111111111111111111", "positions_angstrom": [[9.711, 4.383, 14.077], [7.977, 2.748, 6.877], [0.426, 9.484, 7.46], [3.845, 8.207, 10.041], [2.584, 2.646, 5.75], [4.185, 0.449, 6.211], [9.515, 9.741, 5.273], [1.459, 5.674, 9.786], [2.039, 4.202, 7.776], [7.746, 1.691, 8.073], [10.312, 1.944, 13.27], [6.371, 1.012, 7.616], [2.664, 1.839, 9.342], [0.568, 9.525, 5.833], [4.426, 5.246, 13.718], [5.428, 5.553, 9.572], [1.048, 5.513, 11.333], [9.56, 9.828, 8.247], [7.985, 0.47, 11.668], [1.297, 8.131, 5.336], [8.563, 6.131, 10.145], [6.344, 9.473, 10.336], [8.597, 4.931, 5.636], [8.336, 8.308, 11.758], [7.687, 2.194, 9.605], [7.234, 9.496, 11.683], [0.085, 3.268, 6.248], [8.179, 5.89, 12.714], [5.062, 5.156, 11.118], [8.351, 9.051, 7.492], [9.152, 0.88, 8.077], [5.559, 10.349, 6.869], [3.462, 0.898, 10.546], [0.035, 6.737, 11.748], [2.138, 6.81, 7.512], [1.31, 2.31, 10.082], [9.744, 9.477, 9.81], [5.87, 2.022, 11.4], [0.245, 4.152, 11.705], [9.245, 4.48, 8.22], [2.243, 1.184, 7.902], [7.773, 6.522, 7.587], [8.892, 6.806, 11.577], [3.927, 4.809, 12.251], [9.147, 3.828, 6.712], [1.614, 5.299, 5.453], [3.752, 6.203, 14.866], [8.038, 7.598, 5.25], [1.598, 0.23, 5.5], [6.657, 4.666, 8.847], [1.607, 3.85, 6.258], [4.051, 5.562, 8.77], [10.165, 6.702, 6.616], [6.602, 9.758, 5.729], [7.471, 1.943, 11.182], [1.216, 6.734, 6.177], [3.699, 3.198, 12.126], [4.595, 6.059, 16.246], [5.319, 8.534, 9.5], [2.69, 1.112, 6.333], [8.387, 5.482, 14.281], [2.484, 5.565, 12.086], [9.766, 3.369, 12.72], [6.018, 7.063, 9.507], [4.344, 2.249, 10.981], [8.066, 5.465, 8.767], [3.926, 2.907, 9.49], [8.334, 3.058, 11.994], [8.619, 6.443, 6.214], [5.19, 9.317, 8.101], [2.451, 5.576, 8.524], [8.099, 9.102, 5.88], [5.535, 4.258, 21.846], [4.066, 7.759, 23.234], [2.77, 2.512, 23.609], [6.831, 7.619, 17.802], [5.212, 9.508, 23.659], [6.993, 2.527, 20.098], [4.446, 8.071, 18.512], [8.065, 4.26, 21.656], [3.788, 7.744, 14.32], [6.652, 6.008, 22.137], [1.401, 2.512, 22.134], [1.55, 2.47, 20.025], [6.673, 6.054, 19.947], [2.167, 9.553, 19.895], [1.402, 9.51, 22.131], [0.082, 5.97, 18.379], [-0.037, 2.508, 23.66], [3.255, 0.951, 19.517], [9.754, 0.786, 19.081], [2.771, 9.513, 23.606], [2.769, 6.015, 23.608], [4.065, 0.759, 23.236], [7.912, 4.201, 19.398], [6.719, 4.64, 17.771], [5.424, 6.157, 18.029], [2.206, 5.775, 15.133], [9.408, 9.688, 15.335], [4.074, 2.782, 19.511], [5.603, 9.475, 17.633], [2.815, 7.76, 21.649], [5.024, 0.352, 18.92], [5.21, 6.008, 23.659], [5.008, 2.369, 16.216], [8.02, 6.012, 23.613], [7.927, 2.45, 17.913], [3.306, 1.401, 15.834], [0.285, 4.261, 21.847], [7.106, 9.439, 20.023], [0.286, 7.761, 21.846], [-0.036, 9.51, 23.659], [9.316, 7.76, 23.239], [10.408, 2.462, 16.384], [9.855, 3.863, 18.963], [8.29, 8.417, 16.298], [1.505, 6.009, 20.011], [0.348, 2.222, 18.354], [4.064, 4.258, 23.237], [8.066, 0.76, 21.654], [9.39, 7.834, 18.0], [8.022, 2.512, 23.614], [8.067, 7.759, 21.655], [2.772, 4.189, 19.53], [9.14, 6.0, 19.753], [6.653, 2.511, 22.139], [4.153, 9.997, 16.357], [9.995, 5.347, 16.628], [3.947, 5.767, 19.296], [2.815, 0.761, 21.65], [5.537, 0.761, 21.847], [9.318, 0.759, 23.238], [0.287, 0.76, 21.843], [1.401, 6.012, 22.133], [2.78, 7.682, 19.5], [5.212, 2.509, 23.664], [6.653, 9.51, 22.136], [7.812, 0.793, 19.291], [5.539, 7.759, 21.846], [9.315, 4.26, 23.24], [8.021, 9.513, 23.612], [7.99, 7.63, 19.509], [2.813, 4.261, 21.652], [-0.037, 6.011, 23.661], [0.229, 0.647, 10.422], [7.232, 4.584, 14.914], [0.997, 4.326, 15.74], [1.572, 7.45, 17.88], [3.836, 0.54, 14.046], [6.214, 9.403, 12.91], [1.616, 10.067, 13.405], [6.829, 3.113, 16.227], [6.409, 8.921, 15.677], [8.61, 6.862, 15.086], [4.92, 9.372, 14.409], [7.87, 1.775, 15.157], [9.682, 1.134, 15.046], [1.352, 0.19, 15.437], [2.542, 9.048, 11.293], [2.225, 2.883, 15.116], [1.64, 4.279, 17.788], [1.403, 9.037, 16.639], [2.256, 1.28, 17.77], [7.553, 10.176, 17.601]]}, "run_times": ["melt and quench of 2 cells with the learned potential PET-MAD, 64 runs (164 atoms): 2,432 to 6,068 s each on 4 vCPUs (AMD EPYC, Intel Xeon).", "r²SCAN relaxation, 117 runs (164 atoms): 139 to 2,108 s each on 16 vCPUs (AMD EPYC, Intel Xeon).", "HSE06 single point, 2 runs (164 atoms): 415 to 482 s each on 16 vCPUs (AMD EPYC)."]}